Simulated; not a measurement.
{"formula": "YbCN2", "space_group": "Pnma", "property": "refractive index and optical absorption", "method": {"name": "r²SCAN by independent particles, moved to HSE06's gap, without excitons, local fields, phonons or spin–orbit coupling", "program": "dft", "known_error": "We have no test on compounds of ytterbium, and in our tests on 54 other crystals with direct gaps over 1.2 eV, it missed the refractive index measured below the gap by 3% on average."}, "notes": ["The onsets share the error of HSE06's gap. In our tests on two compounds of divalent ytterbium, HSE06's gap without spin–orbit coupling was 0.3 and 0.85 eV narrower than the measured one.", "HSE06 puts ytterbium's filled 4f levels too high, so a gap that starts from them is too narrow, and far too narrow with the coupling.", "Coordinates of k are in the reciprocal axes of the conventional cell.", "The remaining notes are on the crystal's structure and ground state.", "r²SCAN binds trivalent Yb too weakly, by about 0.6 eV for each Yb atom beyond its usual error, and divalent YbCl₂ by 0.4, in our tests against measurement.", "r²SCAN puts ytterbium's filled 4f states too high, so the real gap may be much wider than r²SCAN's.", "The ground state's two gaps alone don't show whether spin–orbit coupling has inverted the bands.", "With spin–orbit coupling a gap in r²SCAN is usually too narrow, unless the bands are inverted, so it needn't be nearer the real one than the gap without."], "caution": "Some of these results are doubtful; see the notes after them.", "values": {"refractive_index_at_long_wavelengths": 2.3, "electronic_permittivity": 5.29, "refractive_index_at_589_nm": 2.58, "refractive_index_at_589_nm_by_polarisation": {"along a": 2.56, "along b": 2.32, "along c": 2.82}, "birefringence_at_long_wavelengths": 0.427, "birefringence_at_589_nm": 0.495, "abbe_number": null, "onset_of_direct_absorption_at_1_per_μm_eV": 2.57, "onset_above_band_gap_eV": 0.14, "onset_of_direct_absorption_at_10_per_μm_eV": 2.68, "direct_absorption_at_589_nm_per_μm": 0, "efficiency_of_an_ideal_solar_cell_0.5_μm_thick_by_direct_absorption_percent": 10.6}, "structure": {"cell": {"a": 11.749, "b": 3.643, "c": 5.14}, "sites": [["Yb", "4c", 0.1314, 0.25, 0.0897], ["C", "4c", 0.3786, 0.25, 0.0933], ["N", "4c", 0.3234, 0.25, 0.8881], ["N", "4c", 0.4314, 0.25, 0.3004]], "relaxed_in": "r²SCAN", "starting_structure": "a guess, made by putting other elements into another crystal's structure, and relaxing or resizing it with learned potentials"}, "ground_state": {"method": "r²SCAN", "program": "dft", "energy_above_hull_meV_per_atom": 9, "magnetic_order": "none"}, "notes_on_the_results": {"notes": ["The shift to HSE06's gap, of 1.87 eV, is probably set by d or f levels. It would then be false for the other transitions, and this spectrum far from the real one.", "Every transition is moved up by 1.87 eV, which makes the least direct gap 2.54 eV, as in HSE06. The band gap in HSE06 is 2.43 eV, and without phonons nothing is absorbed between the two.", "The transition across r²SCAN's least direct gap, at a point near k = (0, 0, 0.49), is weak: its Kane energy 2|p|²/m is 0.05 eV, as a mean over polarisations (0.12 along a, 0.03 along b and 0.01 along c). Several states lie at each end, and the Kane energy is summed over those at one end. No transition at that point up to 3.0 eV higher has a mean Kane energy of 1 eV.", "The polarisations' onsets lie close together: their spread, from where one reaches 1 per μm to where all do, is 0.03 eV.", "Up to 10 eV, the mean ε₂, smoothed by 0.1 eV, has peaks of 7.8 at 3.4 eV, 2.6 at 4.6 eV, 5.6 at 7.8 eV and 5.5 at 9.2 eV.", "The mean index rises by 0.5123 from 656 to 486 nm, for an Abbe number of 3.1, which doesn't count, since the crystal absorbs at or near those wavelengths.", "Sunlight (AM1.5G) offers 7.2 mA/cm² above the band gap of 2.43 eV, of which a film 500 nm thick on a mirror, with no reflection at its front, absorbs 5.4 by direct transitions. With only the radiative loss of a perfect absorber with that gap, a film's efficiency would be 10.6%. That is as uncertain as the absorption near the edge.", "The shift exceeds the gap that it corrects, so the strength of the absorption near the edge is uncertain. Local fields, which are strong in a molecule or a molecular ion, would lower the index most along its bonds, and can halve the birefringence. r²SCAN misplaces the f levels of Yb, so the transitions from or to them are unreliable.", "Spin–orbit coupling, which is left out, narrows the least direct gap by 0.60 eV, and may move the onsets by as much. The absorption at 589 nm could then be much stronger. A solar cell's efficiency could be far from this one.", "The remaining notes are on the crystal's structure and ground state.", "The crystal lies 9 meV per atom above another structure of this formula, one built by analogy with a form of CaCN₂, in space group R-3m."]}, "run_times": {"this_property": ["HSE06 single point with band energies (16 atoms, 72 k-points, bands at 5 k-points): 87 s on 16 vCPUs (AMD EPYC).", "r²SCAN single point with independent-particle optics (16 atoms, 140 k-points, 70-point k-mesh for the optics, 144 bands, k·p interpolation between the k-points): 1.9 min on 4 vCPUs (Intel Xeon).", "r²SCAN single point with independent-particle optics (16 atoms, 140 k-points, 1 k-point for the optics, 41 empty bands): 50 s on 4 vCPUs (Intel Xeon).", "Together these used 34 vCPU-minutes."]}}